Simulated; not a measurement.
{"formula": "Ba3In2TeO9", "space_group": "Immm", "property": "refractive index and optical absorption", "method": {"name": "r²SCAN by independent particles, moved to HSE06's gap, without excitons, local fields, phonons or spin–orbit coupling", "program": "dft", "known_error": "In our tests on 54 crystals with direct gaps over 1.2 eV, it missed the refractive index measured below the gap by 3% on average, while Abbe numbers were about a quarter too high, and absorption near the edge was often only half the measured."}, "notes": ["If p, d or f levels of Te form a band edge, spin–orbit coupling mixes them, which can brighten a weak or forbidden transition, though not one that parity forbids, and can shrink the spread between polarisations.", "The onsets share the error of HSE06's gap. In our tests on 31 oxides and halides of Zn, Cd, Ga, In, Ge, Sn or Sb, HSE06's gap was nearly always narrower than the measured one, by 0.55 eV on average.", "The remaining notes are on the crystal's structure and ground state.", "The gap of an oxide of Zn, Cd, In or tetravalent Sn in r²SCAN is often half the real one."], "values": {"refractive_index_at_long_wavelengths": 2.01, "electronic_permittivity": 4.04, "refractive_index_at_589_nm": 2.08, "birefringence_at_long_wavelengths": 0.012, "birefringence_at_589_nm": 0.004, "abbe_number": null, "onset_of_direct_absorption_at_1_per_μm_eV": 2.79, "onset_above_band_gap_eV": 0.83, "onset_of_direct_absorption_at_10_per_μm_eV": 4.62, "direct_absorption_at_589_nm_per_μm": 0, "efficiency_of_an_ideal_solar_cell_0.5_μm_thick_by_direct_absorption_percent": 8.1}, "structure": {"cell": {"a": 5.899, "b": 8.343, "c": 17.714}, "sites": [["Ba", "4g", 0, 0.2367, 0], ["Ba", "8l", 0, 0.2575, 0.3388], ["In", "2b", 0, 0.5, 0.5], ["In", "2c", 0.5, 0.5, 0], ["In", "4i", 0, 0, 0.1688], ["Te", "4j", 0.5, 0, 0.3321], ["O", "4h", 0, 0.2411, 0.5], ["O", "8l", 0, 0.2684, 0.1704], ["O", "8m", 0.2494, 0, 0.0868], ["O", "8m", 0.2647, 0, 0.2551], ["O", "8m", 0.2694, 0, 0.4091]], "relaxed_in": "r²SCAN", "starting_structure": "a guess, made by putting other elements into another crystal's structure, and relaxing or resizing it with learned potentials"}, "ground_state": {"method": "r²SCAN", "program": "dft", "energy_above_hull_meV_per_atom": 0, "magnetic_order": "none"}, "notes_on_the_results": {"notes": ["Every transition is moved up by 0.84 eV, which makes the least direct gap 1.96 eV, as in HSE06. That is also its band gap.", "The transition across r²SCAN's least direct gap, at Γ, is forbidden or nearly so: its Kane energy 2|p|²/m is under 0.01 eV. The first transition at that point whose mean Kane energy is 1 eV or more lies 0.84 eV higher.", "Direct absorption that is under 1 per μm, but can still matter in a thick piece, begins at the least direct gap of 1.96 eV.", "Some polarisation reaches 1 per μm at 2.34 eV, and at 2.82 eV all of them do, a spread of 0.48 eV. By axis, it is first reached at 2.34 eV along a, 2.79 eV along b and 2.82 eV along c.", "The mean index rises by 0.0623 from 656 to 486 nm, for an Abbe number of 17.3, which doesn't count, since the crystal absorbs at or near those wavelengths.", "Sunlight (AM1.5G) offers 15.6 mA/cm² above the band gap of 1.96 eV, of which a film 500 nm thick on a mirror, with no reflection at its front, absorbs 5.4. With only the radiative loss of a perfect absorber with that gap, a film's efficiency would be 8.1%."]}, "run_times": {"this_property": ["HSE06 single point with band energies (30 atoms, 48 k-points, bands at 1 k-point): 32 s on 32 vCPUs (AMD EPYC).", "r²SCAN single point with independent-particle optics (30 atoms, 48 k-points, 248 bands, k·p interpolation between the k-points): 2.3 min on 4 vCPUs (AMD EPYC).", "r²SCAN single point with independent-particle optics (30 atoms, 48 k-points, 1 k-point for the optics, 69 empty bands): 51 s on 4 vCPUs (AMD EPYC).", "Together these used 30 vCPU-minutes."]}}